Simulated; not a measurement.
{"formula": "In2Al", "space_group": "I4/mcm", "property": "optical response and colour of a metal", "method": {"name": "r²SCAN", "program": "dft", "known_error": "In our tests on 21 metals, its reflectance near 633 nm missed the measured one by 4 percentage points in the median, but by 19 to 28 in copper, TiN and AuAl₂, and in an earlier test by 38 in VN."}, "notes": ["The spectrum is that of independent particles, without local fields or spin–orbit coupling. The free electrons' damping isn't calculated, but taken as 0.1 eV. The transitions between bands are smeared by 0.1 eV, and their lifetimes, which would smooth peaks and dips, are left out.", "A reflectance is a flat surface's at normal incidence, and the colour is that of its mirror reflection in daylight. They and ε are means over polarisations. The film is free-standing and has that mean ε, and the sunlight is AM1.5G. The sphere is far smaller than the wavelength, and a value for a range is a mean over photon energy.", "The lowest plasmon is taken as the first energy at which ε₁ rises through zero with an ε₂ under 2, or under 5 if that zero is sharp. The strongest peak of energy loss can lie far higher. Over 8 eV ε₁ often grazes zero, so the plasmon can be many eV wide, and another zero could have counted. Its energy hasn't been tested against measurement."], "values": {"unscreened_plasma_energy_of_free_electrons_eV": 8.93, "least_unscreened_plasma_energy_over_polarisations_eV": 8.79, "polarisation_of_plasmon_and_onset": "none, as they are those of the mean ε", "lowest_plasmon_eV": 11.89, "interband_onset_eV": null, "reflectance_percent": {"450 nm": 89, "550 nm": 89, "633 nm": 89, "650 nm": 89}, "permittivity_at_633_nm": {"ε1": -44, "ε2": 20}, "interband_ε2": {"0.5 eV": 202, "0.75 eV": 110, "1 eV": 80, "1.25 eV": 53, "1.5 eV": 36, "2 eV": 18, "3 eV": 5.2, "5 eV": 0.99}, "plasmonic_quality_−ε1/ε2_at_633_nm": 2.2, "colour_CIELAB": {"L*": 96, "a*": 0, "b*": 0, "C*": 0}, "sunlight_absorbed_by_an_opaque_piece_percent": 11, "daylight_through_a_10_nm_film_percent": 12, "width_of_hyperbolic_range_eV": 0.0, "absorption_of_a_small_sphere_in_water_um2_per_um3": {"400 to 700 nm": 3.6, "700 to 1350 nm": 0.98}, "mean_interband_ε2_from_800_to_2500_nm": 88}, "structure": {"cell": {"a": 7.082, "c": 5.586}, "sites": [["In", "8h", 0.155, 0.655, 0], ["Al", "4a", 0, 0, 0.25]], "relaxed_in": "r²SCAN", "starting_structure": "a calculated one from the Alexandria database"}, "ground_state": {"method": "r²SCAN", "program": "dft", "energy_above_hull_meV_per_atom": 96, "magnetic_order": "none"}, "notes_on_the_results": {"notes": ["The free electrons' plasma energy is 8.93 eV (8.8 across c and 9.2 along c). With the transitions between bands, the lowest plasmon lies at 11.89 eV, where the mean ε₁ rises through zero and ε₂, with the free electrons' part, is 0.08.", "Up to 8 eV, the mean ε₂ of the transitions between bands has a local peak of 202 at 0.5 eV. It is already over 1 at 0.3 eV, the lowest energy that is looked at, so no onset is given. A clear window, in which it stays under 1 just above the plasmon, is looked for only where the plasmon lies under 5 eV.", "At 633 nm, depending on the polarisation, it reflects 88% across c and 91% along c, a contrast of 4 points by the unrounded values.", "The absorption of a small sphere of it in water has no strong, clear peak between 0.5 and 5 eV, but rises to 53 μm² per μm³ by 5 eV. The sphere's plasmon needs ε₁ near −3.5 and a small ε₂."]}, "run_times": {"this_property": ["r²SCAN single point with independent-particle optics (6 atoms, 8×8×8 k-mesh, 72 bands, k·p interpolation between the k-points): 90 s on 4 vCPUs (Intel Xeon)."]}}